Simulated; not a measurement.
{"formula": "PbTiO3", "space_group": "P4mm", "property": "band gap's change with temperature", "method": {"name": "the non-adiabatic theory of Allen, Heine and Cardona, with r²SCAN's electrons and harmonic phonons from displaced atoms in a supercell", "program": "VASP 6.6.1, with our DFT code for the Born charges and the electronic permittivity; UPET 0.3.1 for the learned potentials; phonopy 4.13.0 to test the phonons; and our own scripts for the force constants, the longest polar waves and Fröhlich's estimate", "known_error": "In our tests on tetrahedral group IV, III–V and II–VI semiconductors, 12 slopes near 300 K were typically 12% off measurement, mostly too gentle, and 15 zero-point shifts 40% off (most against the values in Miglio et al., arXiv:2011.12765), mostly too large in size, but other crystals may err far more: in LiH the method missed nearly all of the gap's measured fall from 0 to 300 K."}, "notes": ["Each shift, and each change of the cell, is from the static crystal, whose atoms are at rest. A band edge's shift is positive upward in energy. The edges' wave vectors are the ground state's, and a real or warm crystal may order its valleys otherwise. Excitons, spin–orbit coupling and the phonons' anharmonicity are left out.", "The phonons were calculated in one supercell, of 80 atoms and with one wave vector for its electrons, and interpolated to a mesh of 20×20×16, with a correction for longer polar waves.", "A broadening of the levels by 20 meV leaves the polar phonons' part of the slope unsure by about 20%, and usually too steep.", "The interpolation has the atoms' dipoles but not their quadrupoles, which overstates the piezoelectric coupling to sound, and can steepen the gap's fall by a few hundredths of a meV/K.", "With Pb, spin–orbit coupling can change an edge and its shift.", "The real gap of some compounds of divalent Pb widens with warming. If this is such a crystal, even the slope's sign may be wrong. After our tests, and with our DFT code, this method gave PbTe +0.03 meV/K in all and −0.08 at a fixed lattice, against a measured +0.3 to +0.5 (quoted in arXiv:1809.02643).", "Fröhlich's binding, αħω, is what the field of the polar phonons alone would give a carrier at its band edge, and is only for comparison. Its mass is the square of the mean of √m over directions and over the edge's bands, a polar phonon's energy from the edge.", "The remaining notes are on the crystal's structure and ground state.", "The gap in r²SCAN is typically 20 to 30% too narrow, by our tests."], "caution": "Some of these results are doubtful; see the notes after them.", "structure": {"cell": {"a": 3.842, "c": 4.486}, "sites": [["Pb", "1a", 0, 0, 0], ["Ti", "1b", 0.5, 0.5, 0.4515], ["O", "1b", 0.5, 0.5, 0.8396], ["O", "2c", 0.5, 0, 0.3486]], "relaxed_in": "r²SCAN", "starting_structure": "a measured one from the Crystallography Open Database"}, "values": {"slope_at_300_K_meV_per_K": null, "zero_point_shift_meV": null, "shift_at_300_K_meV": null, "change_from_0_to_300_K_meV": null, "band_gap_at_300_K_in_r²SCAN_eV": null, "by_vibrations_at_a_fixed_lattice": {"slope_at_300_K_meV_per_K": -0.4, "zero_point_shift_meV": -284, "shift_at_300_K_meV": -361}, "valence_edge_at_a_fixed_lattice": {"at": "X", "slope_at_300_K_meV_per_K": 0.28, "zero_point_shift_meV": 126, "shift_at_300_K_meV": 179}, "conduction_edge_at_a_fixed_lattice": {"at": "Z", "slope_at_300_K_meV_per_K": -0.12, "zero_point_shift_meV": -157, "shift_at_300_K_meV": -182}, "frohlich_coupling": {"hole": 1.6, "electron": 2.5}, "frohlich_binding_meV": {"hole": 104, "electron": 158}, "frohlich_mass_m_e": {"hole": 0.59, "electron": 1.4}, "mean_electronic_permittivity": 5.9, "mean_static_permittivity": 38.9, "mean_polar_phonon_meV": 65, "mean_phonon_meV": 39, "rms_displacement_along_one_axis_pm": {"O": {"0 K": 6.1, "300 K": 9.6}, "Ti": {"0 K": 3.9, "300 K": 7.5}, "Pb": {"0 K": 3.5, "300 K": 9.4}}}, "measured": ["Measured: electronic permittivity 6.25.", "Measured: static permittivity 200 (ceramic, approximate).", "Measured: static permittivity 210 (298 K).", "Measured: static permittivity 200 (perovskite, approximate value)."], "ground_state": {"method": "r²SCAN", "program": "our DFT code", "energy_above_hull_meV_per_atom": 0, "band_gap_eV": 2.15, "band_gap_with_spin_orbit_eV": 2.13, "magnetic_order": "none"}, "notes_on_the_results": {"notes": ["Relaxed again for the vibrations, in the same cell, the atoms move by up to 0.01 Å.", "The thermal expansion is left out, since in the learned potential PET-OMAD, which relaxes the structure in place of DFT, some modes change so steeply with strain that the approximation fails by 300 K, as it does near a soft mode or in a very anharmonic crystal.", "Taken at face value it gives a mean linear coefficient of 5.4 × 10⁻⁶/K.", "Without the expansion there are no totals, and the values at a fixed lattice aren't those of a real crystal.", "Halving that mesh moves the shifts at 0 and 300 K by 21 and 9 meV, and the slope by 0.09 meV/K, so they are rough.", "In VASP's runs for the vibrations, the gap between the wave vectors of the ground state's edges is 2.16 eV before any shift.", "The remaining notes are on the crystal's structure and ground state.", "Its cell's c ends 8% longer than in the measured structure from which it began, which is beyond the usual error."]}, "run_times": {"this_property": ["Our DFT code, r²SCAN single point (5 atoms, 150 k-points): 2 s on 4 vCPUs (AMD EPYC).", "Our DFT code, r²SCAN DFPT permittivity and Born charges with their ground state (5 atoms, 150 k-points, 600-point k-mesh for the field's response in a reduced basis): 32 s on 4 vCPUs (AMD EPYC).", "The learned potential PET-OMAD, relaxation, and quasi-harmonic phonons in supercells (5-atom unit cell): 47 s on 4 vCPUs (AMD EPYC)."]}}